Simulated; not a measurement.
{"formula": "Hf5ZnSn3", "space_group": "P6_3/mcm", "property": "orbital make-up of the electronic states", "method": {"name": "r²SCAN, with Löwdin's projections of the states", "program": "our DFT code", "known_error": "In our tests on 61 crystals, our DFT code and VASP agreed within 0.05 eV on a centre and 1 point on a share nine times in ten, but another choice of orbitals often changes a share by 10 to 60% of itself, and typically moves a centre by 0.1 eV, or by 0.3 for an early metal's d and 0.7 for a metal's p."}, "notes": ["Our DFT code projects the states on free atoms' orbitals, made orthogonal by Löwdin's method, and our own script averages over energy, so counts and shares are approximate.", "A shell's centre is the mean energy of the middle 80% of its filled states, over all its element's atoms, and its marks are the means around their 10% and 90% points. Its count includes its share of the bonds, so a formally empty shell has one too.", "In our tests against measurement (in arXiv:1505.05245 and arXiv:2007.11150), r²SCAN put the d states of Zn and Cd 1.6 to 3.2 eV too high.", "Energies are from the Fermi level, and states are counted down to −17 eV. A shell may have gaps between its marks, so its centre is a mean and needn't be a level. Weight in a distant band can pull a mark far out, and the centre too.", "Densities of states are of both spins, and are converged to about 5%, except beside narrow peaks and in dips. Those at the Fermi level are averaged over about 0.1 eV, so beside a steep edge they take in its tail.", "The rest of the states lies in shells that aren't named, such as most elements' outer s, or in no orbital, as between the atoms. Most metals' empty p shells aren't projected on, so their neighbours' counts and shares take in part of that weight.", "These states are calculated without spin–orbit coupling, which would split Hf 5d and Sn 5p."], "structure": {"cell": {"a": 8.573, "c": 5.806}, "sites": [["Hf", "4d", "1/3", "2/3", 0], ["Hf", "6g", 0.2665, 0, 0.25], ["Zn", "2b", 0, 0, 0], ["Sn", "6g", 0.6137, 0, 0.25]], "relaxed_in": "r²SCAN", "starting_structure": "a calculated one from the Open Quantum Materials Database"}, "values": {"filled_shells": {"Hf 5d": {"electrons_per_atom": 3.3, "centre_eV": -1.87, "lower_mark_eV": -5.8, "upper_mark_eV": -0.3}, "Zn 3d": {"electrons_per_atom": 9.9, "centre_eV": -7.38, "lower_mark_eV": -7.7, "upper_mark_eV": -7.2}, "Sn 5s": {"electrons_per_atom": 1.3, "centre_eV": -8.04, "lower_mark_eV": -9.5, "upper_mark_eV": -4.7}, "Sn 5p": {"electrons_per_atom": 3.0, "centre_eV": -2.95, "lower_mark_eV": -5.7, "upper_mark_eV": -1.3}}, "states_at_the_fermi_level_per_eV_per_atom": 0.63, "mean_states_per_eV_per_atom_in_ranges_from_the_fermi_level": {"−1.5 to 0 eV": 0.73, "−0.3 to 0 eV": 0.77, "0 to 0.3 eV": 0.56, "0 to 1.5 eV": 0.42}, "shares_at_the_fermi_level_percent": {"Hf 5d": 83, "Sn 5p": 6, "Sn 5s": 1, "the rest": 10}, "states_at_the_fermi_level_per_eV_per_atom_of_its_element": {"Hf 5d": 0.94, "Zn 3d": 0.015, "Sn 5s": 0.013, "Sn 5p": 0.12}}, "ground_state": {"method": "r²SCAN", "program": "our DFT code", "energy_above_hull_meV_per_atom": 0, "magnetic_order": "none"}, "notes_on_the_results": {"notes": ["Within 1.5 eV of the Fermi level the density of states, per eV and atom and averaged over about 0.1 eV, is highest (0.91) at −0.60 eV. Within 1.5 eV of the Fermi level it is lowest (0.31) at +0.70 eV."]}, "run_times": {"this_property": ["Our DFT code, r²SCAN single point with density of states (18 atoms, 150 k-points, 972-point k-mesh for the density of states): 2.5 min on 16 vCPUs (Intel Xeon)."]}}